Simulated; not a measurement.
{"material": "amorphous SiO₂/largely crystalline HfO₂ with an oxide layer of 75% Rb and 25% U", "family": "dipole layers between amorphous silica and largely crystalline hafnia", "design": {"dopant": "Rb", "codopant": "U", "share": 25}, "added_cations_1e14_per_cm2": {"Rb": 5.44, "U": 1.81}, "method": "Learned potentials made this structure. NEP89 quenched the two films, and PET-MAD relaxed them, and then, with every mass set to 25 u, melted the middle of the stack at 5000 K, held it at 3200 K for 4.5 ps, cooled it to 1400 K in 9 ps and then to 100 K, and relaxed it. r²SCAN at 500 eV (PAW, Γ point, dipole correction) then relaxed it for up to 12 steps, towards 0.12 eV/Å. Atoms tagged 0 stayed where the potentials put them, and those tagged 2 moved as one body. The undoped stacks' and crystalline oxides' values were calculated beforehand in the DFT code, with the same PAW files. A threshold shift is the vacuum step of a blank, which is the same stack with a layer of HfO₂, less this stack's.", "check_against_measurements": "This method missed its check: for six elements, differences between mean shifts were 0.32 V off, where 0.25 was allowed and predicting no change gives 0.44. That supports a large change's direction, and not its size. The other quantities are unchecked. No measured shift was compared for Rb. No measured shift was compared for U.", "limits": "There is no silicon channel, gate metal or fixed charge, and the layer was put at the interface by hand. The potentials have no explicit long-range electrostatics. PET-MAD's energies favour large dipoles more than r²SCAN's do, so it probably exaggerates differences between layers. The slab's free faces can set its gap. The melt's height is fixed by an assumed volume for each oxide, which the added thickness mostly repeats.", "note": "This is one small glass. Its step scatters from glass to glass by 0.6 to 1.2 V, depending on the layer, so only the mean of many is a prediction. A state's shares are as the DFT code divides it among the atoms, and another division would give other shares.", "zero_of_the_shifts": "The blank only adds HfO₂ to HfO₂, which should shift nothing, yet its vacuum step lies 0.26 ± 0.05 V from that of the stack with no layer, for an unknown cause. So the zero of these shifts is unsure by about that much, and those from the blank were mostly more negative than the measured ones.", "threshold_shift_of_all_cells_V": {"mean": -1.321, "standard_error": 0.109, "cells": 113, "mean_from_the_stack_with_no_layer": -1.048}, "r2SCAN": {"vacuum_step_hafnia_less_silica_eV": 0.209, "slab_gap_eV": 1.51, "highest_filled_state_shares": {"O": 0.94, "Si": 0.0, "Hf": 0.06, "U": 0.0, "Rb": 0.0}, "lowest_empty_state_shares": {"O": 0.1, "Si": 0.0, "Hf": 0.0, "U": 0.9, "Rb": 0.0}, "threshold_shift_V": -1.299, "largest_force_left_eV_per_angstrom": 0.099, "dopants": {"Rb": {"effective_coordination_number": 5.47, "oxygen_bond_angstrom": 2.918, "share_of_its_oxygens_on_Si": 0.5, "share_of_its_oxygens_on_Hf": 0.54}, "U": {"effective_coordination_number": 4.45, "oxygen_bond_angstrom": 2.004, "share_of_its_oxygens_on_Si": 0.1, "share_of_its_oxygens_on_Hf": 0.8}}, "Si_O_Si_bridges": 45, "oxygens_on_one_Si": 6, "O_O_bonds": 0}, "structure_from_the_learned_potentials": {"cell_angstrom": [10.5, 10.5, 30.0], "elements": "O O O Si O O Si Si O O O O O O Si O O Si Si O O O Si O O Si Si Si Si O O O Si Si O O O O O O O O O Si O Si O O O O O O Si Si Si O Si O Si O Si O O Si O Si Si O O O O O O O Hf Hf O O O Hf O O O Hf O Hf Hf O O O O Hf O Hf O O Hf O Hf O Hf O O Hf O Hf O O O O O O Hf O O O O Hf Hf Hf O O O O O Hf O Hf O O O Hf Hf Hf O O Hf O Hf O O O O O U O O Rb O O Rb O Rb U Rb O O O O Rb Rb", "tags": "01010100010011000111100111110000001010000111001100110011100000001111001121211112211112222111111121111222212212222111221122211112121121122122112111111111111111111", "positions_angstrom": [[1.491, 1.993, 8.964], [1.936, 4.349, 10.031], [9.067, 2.102, 5.458], [4.551, 8.668, 12.165], [9.126, 8.83, 7.616], [3.869, 5.1, 11.447], [10.117, 4.784, 8.34], [3.852, 3.66, 6.627], [1.049, 8.034, 7.683], [4.617, 8.461, 10.527], [8.272, 7.332, 5.616], [5.706, 0.946, 8.185], [7.378, 2.173, 9.832], [0.242, 10.203, 9.042], [5.2, 6.271, 7.242], [8.322, 10.027, 5.421], [3.523, 3.583, 8.187], [0.6, 1.002, 9.91], [4.021, 3.468, 11.904], [3.718, 2.554, 10.552], [8.318, 8.791, 11.904], [2.605, 4.09, 5.715], [10.39, 8.672, 8.618], [1.508, 0.514, 11.158], [9.414, 6.532, 12.057], [8.342, 2.157, 11.146], [7.264, 9.981, 11.531], [10.356, 5.257, 11.58], [1.323, 4.971, 6.09], [8.034, 4.657, 5.812], [4.728, 7.453, 6.236], [4.507, 6.543, 8.689], [7.152, 0.854, 8.936], [3.943, 8.838, 6.532], [2.509, 7.081, 9.994], [4.949, 4.838, 6.537], [9.959, 4.885, 9.994], [9.481, 3.463, 7.636], [6.614, 1.457, 5.739], [8.233, 0.871, 7.717], [0.058, 4.29, 5.35], [7.196, 10.048, 9.899], [5.37, 3.273, 12.653], [3.774, 7.83, 9.323], [1.112, 4.947, 7.718], [1.286, 8.006, 6.07], [9.853, 1.805, 10.578], [4.775, 7.436, 13.092], [4.82, 10.1, 6.105], [6.773, 6.34, 7.503], [8.152, 3.496, 11.962], [10.041, 7.922, 9.996], [9.26, 3.594, 6.019], [5.319, 1.043, 6.595], [2.671, 3.044, 9.419], [0.462, 8.862, 12.354], [1.63, 10.051, 12.459], [9.29, 6.03, 7.701], [9.034, 8.709, 5.991], [0.013, 8.662, 5.342], [8.076, 6.075, 6.619], [2.578, 8.879, 5.682], [1.52, 6.485, 5.593], [8.101, 0.973, 6.094], [5.855, 9.732, 12.3], [2.5, 5.662, 10.795], [9.746, 8.07, 11.587], [1.305, 5.976, 11.819], [3.565, 8.89, 8.111], [4.25, 2.17, 6.199], [3.148, 9.477, 12.502], [7.867, 0.874, 12.053], [6.868, 5.261, 23.952], [5.637, 1.548, 17.904], [4.156, 5.498, 24.052], [8.085, 5.678, 17.502], [9.435, 2.124, 16.58], [0.041, 1.98, 19.082], [7.676, 10.262, 16.312], [4.272, 1.595, 24.091], [8.18, 0.146, 24.094], [4.106, 1.887, 19.924], [1.152, 10.346, 20.437], [7.808, 9.07, 17.966], [9.506, 2.046, 13.933], [6.937, 7.188, 23.265], [1.373, 3.454, 22.482], [5.234, 7.211, 24.484], [10.453, 3.378, 24.071], [5.711, 8.992, 17.775], [6.966, 2.566, 15.188], [7.571, 1.665, 16.956], [6.686, 3.594, 20.603], [1.04, 2.572, 13.633], [8.386, 1.136, 21.679], [8.188, 0.658, 18.662], [9.53, 8.968, 23.887], [0.486, 7.457, 20.632], [2.504, 5.345, 19.462], [2.66, 6.569, 21.085], [9.538, 0.546, 20.127], [7.996, 7.946, 24.658], [8.283, 6.071, 22.12], [9.146, 4.998, 23.645], [5.663, 1.844, 22.658], [2.351, 8.424, 20.159], [2.686, 2.004, 23.009], [4.866, 5.285, 22.237], [9.108, 5.704, 19.165], [2.301, 4.91, 23.488], [2.95, 10.387, 24.251], [8.455, 8.901, 22.176], [6.358, 3.766, 22.503], [9.331, 4.719, 16.246], [3.147, 9.368, 21.871], [2.065, 3.56, 20.49], [10.229, 6.658, 24.131], [4.145, 8.824, 23.721], [2.049, 1.704, 19.455], [5.222, 7.121, 18.592], [4.603, 3.545, 24.566], [5.464, 10.405, 24.211], [7.991, 3.185, 23.55], [2.958, 7.202, 18.546], [7.114, 3.734, 17.832], [9.016, 7.183, 20.445], [2.138, 2.305, 17.642], [9.357, 1.69, 23.428], [4.45, 4.999, 18.956], [0.178, 0.24, 24.038], [1.198, 3.369, 15.35], [0.394, 3.323, 17.237], [6.8, 0.005, 22.585], [5.595, 3.308, 19.056], [6.128, 6.282, 17.049], [2.849, 7.238, 23.947], [1.659, 0.108, 22.518], [7.099, 7.407, 19.354], [1.265, 6.715, 22.74], [5.77, 8.659, 22.318], [0.331, 1.716, 21.888], [0.082, 5.026, 22.102], [0.807, 8.684, 22.854], [6.33, 0.061, 20.466], [4.873, 10.454, 19.245], [2.745, 3.156, 12.879], [7.526, 5.216, 14.155], [6.589, 5.674, 11.2], [1.2, 4.981, 18.041], [8.675, 7.611, 16.949], [0.371, 10.312, 16.357], [4.485, 8.555, 19.974], [7.011, 8.046, 14.648], [8.433, 3.61, 14.21], [0.884, 6.398, 15.525], [10.428, 4.142, 12.758], [9.243, 9.076, 19.469], [1.407, 0.519, 13.738], [2.942, 10.271, 18.694], [4.804, 1.116, 14.312], [4.792, 5.014, 14.849]]}, "structure_after_r2SCAN": {"cell_angstrom": [10.5, 10.5, 30.0], "elements": "O O O Si O O Si Si O O O O O O Si O O Si Si O O O Si O O Si Si Si Si O O O Si Si O O O O O O O O O Si O Si O O O O O O Si Si Si O Si O Si O Si O O Si O Si Si O O O O O O O Hf Hf O O O Hf O O O Hf O Hf Hf O O O O Hf O Hf O O Hf O Hf O Hf O O Hf O Hf O O O O O O Hf O O O O Hf Hf Hf O O O O O Hf O Hf O O O Hf Hf Hf O O Hf O Hf O O O O O U O O Rb O O Rb O Rb U Rb O O O O Rb Rb", "tags": "01010100010011000111100111110000001010000111001100110011100000001111001121211112211112222111111121111222212212222111221122211112121121122122112111111111111111111", "positions_angstrom": [[1.491, 1.993, 8.964], [1.938, 4.354, 10.015], [9.067, 2.102, 5.458], [4.597, 8.632, 12.116], [9.126, 8.83, 7.616], [3.855, 5.063, 11.452], [10.117, 4.784, 8.34], [3.852, 3.66, 6.627], [1.049, 8.034, 7.683], [4.65, 8.496, 10.479], [8.272, 7.332, 5.616], [5.706, 0.946, 8.185], [7.412, 2.171, 9.823], [0.234, 10.208, 9.003], [5.2, 6.271, 7.242], [8.322, 10.027, 5.421], [3.523, 3.583, 8.187], [0.623, 0.976, 9.898], [4.035, 3.424, 11.882], [3.698, 2.524, 10.532], [8.339, 8.78, 11.877], [2.605, 4.09, 5.715], [10.39, 8.672, 8.618], [1.572, 0.42, 11.085], [9.402, 6.502, 12.049], [8.371, 2.143, 11.144], [7.279, 9.969, 11.522], [10.354, 5.222, 11.59], [1.323, 4.971, 6.09], [8.034, 4.657, 5.812], [4.728, 7.453, 6.236], [4.507, 6.543, 8.689], [7.152, 0.854, 8.936], [3.943, 8.838, 6.532], [2.531, 7.086, 10.015], [4.949, 4.838, 6.537], [9.962, 4.869, 9.988], [9.481, 3.463, 7.636], [6.614, 1.457, 5.739], [8.233, 0.871, 7.717], [0.058, 4.29, 5.35], [7.198, 10.042, 9.889], [5.418, 3.223, 12.553], [3.782, 7.833, 9.321], [1.112, 4.947, 7.718], [1.286, 8.006, 6.07], [9.887, 1.76, 10.596], [4.856, 7.357, 12.968], [4.82, 10.1, 6.105], [6.773, 6.34, 7.503], [8.205, 3.488, 11.952], [10.062, 7.906, 9.988], [9.26, 3.594, 6.019], [5.319, 1.043, 6.595], [2.663, 3.044, 9.413], [0.472, 8.83, 12.339], [1.669, 9.99, 12.41], [9.29, 6.03, 7.701], [9.034, 8.709, 5.991], [0.013, 8.662, 5.342], [8.076, 6.075, 6.619], [2.578, 8.879, 5.682], [1.52, 6.485, 5.593], [8.101, 0.973, 6.094], [5.874, 9.711, 12.29], [2.499, 5.655, 10.803], [9.757, 8.035, 11.578], [1.289, 5.977, 11.8], [3.565, 8.89, 8.111], [4.25, 2.17, 6.199], [3.171, 9.38, 12.489], [7.87, 0.866, 12.036], [6.655, 4.857, 23.848], [5.49, 1.204, 17.741], [3.943, 5.094, 23.948], [7.885, 5.381, 17.428], [9.286, 1.903, 16.446], [-0.121, 1.684, 18.99], [7.576, 9.973, 16.206], [4.059, 1.192, 23.987], [7.967, -0.257, 23.99], [3.959, 1.507, 19.772], [0.952, 9.984, 20.304], [7.652, 8.779, 17.884], [9.548, 1.929, 13.839], [6.724, 6.785, 23.161], [1.16, 3.05, 22.378], [5.021, 6.807, 24.38], [10.24, 2.975, 23.967], [5.556, 8.659, 17.634], [6.955, 2.287, 15.05], [7.444, 1.373, 16.851], [6.515, 3.182, 20.5], [1.058, 2.531, 13.605], [8.177, 0.729, 21.578], [8.046, 0.368, 18.551], [9.317, 8.565, 23.783], [0.299, 7.096, 20.477], [2.415, 4.956, 19.479], [2.486, 6.244, 21.013], [9.366, 0.219, 20.038], [7.783, 7.543, 24.554], [8.07, 5.668, 22.016], [8.933, 4.594, 23.541], [5.45, 1.441, 22.554], [2.156, 8.071, 20.048], [2.473, 1.601, 22.905], [4.653, 4.882, 22.133], [8.933, 5.367, 19.064], [2.088, 4.507, 23.384], [2.737, 9.984, 24.147], [8.242, 8.498, 22.072], [6.145, 3.363, 22.399], [9.238, 4.491, 16.215], [2.934, 8.985, 21.746], [1.951, 3.157, 20.427], [10.016, 6.254, 24.027], [3.932, 8.421, 23.617], [1.87, 1.323, 19.345], [5.054, 6.77, 18.483], [4.39, 3.142, 24.462], [5.251, 10.002, 24.107], [7.778, 2.782, 23.446], [2.784, 6.813, 18.455], [6.955, 3.426, 17.725], [8.83, 6.827, 20.37], [1.963, 1.918, 17.527], [9.144, 1.286, 23.324], [4.348, 4.655, 18.897], [-0.035, -0.163, 23.934], [1.116, 3.217, 15.348], [0.266, 3.013, 17.225], [6.587, -0.398, 22.481], [5.45, 2.952, 18.944], [5.936, 5.982, 16.908], [2.636, 6.835, 23.843], [1.446, -0.295, 22.414], [6.931, 7.028, 19.212], [1.052, 6.312, 22.636], [5.557, 8.256, 22.214], [0.114, 1.316, 21.769], [-0.117, 4.631, 21.98], [0.594, 8.281, 22.75], [6.126, -0.326, 20.321], [4.7, 10.11, 19.048], [2.801, 3.106, 12.902], [7.428, 4.98, 14.24], [6.598, 5.592, 11.209], [1.068, 4.608, 18.113], [8.534, 7.324, 16.881], [0.032, 10.085, 15.909], [4.31, 8.237, 19.821], [7.07, 7.808, 14.529], [8.428, 3.439, 14.247], [0.788, 6.456, 16.271], [10.476, 4.103, 12.75], [9.026, 8.749, 19.414], [1.461, 0.476, 13.668], [2.739, 9.91, 18.584], [4.676, 1.05, 14.265], [4.576, 5.06, 14.655]]}, "run_times": ["melt and quench of 2 cells with the learned potential PET-MAD, 64 runs (161 atoms): 2,244 to 7,553 s each on 4 vCPUs (AMD EPYC, Intel Xeon).", "r²SCAN relaxation, 122 runs (161 atoms): 326 to 2,683 s each on 16 vCPUs (AMD EPYC, Intel Xeon).", "HSE06 single point, 2 runs (161 atoms): 611 to 837 s each on 16 vCPUs (AMD EPYC)."]}